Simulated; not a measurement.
{"formula": "C17H12O3S", "space_group": "P2_1", "property": "electric field gradients and quadrupole couplings", "method": {"name": "r²SCAN+rVV10", "program": "dft", "known_error": "In our tests on 74 crystals, 83 quadrupole couplings of various elements lay typically 10% from the measured ones, and within 25% four times in five, though small ones can be far off."}, "notes": ["The gradients are for atoms at rest. Vzz is the tensor's principal value of largest size. A coupling is the size of eQVzz/h, for the isotope's tabulated quadrupole moment Q (Stone, IAEA, INDC(NDS)-0833, 2021). A site's number counts its element's sites in the structure's order.", "Our tests had no ²H. Where water or a CH₃, NH₃ or NH₄ group turns, a measured coupling is an average, and can be far smaller."], "caution": "Some of these results are doubtful; see the notes after them.", "structure": {"cell": {"a": 10.794, "b": 5.38, "c": 11.258, "beta": 100.22}, "sites": [["C", "2a", 0.0212, 0.0132, 0.2599], ["C", "2a", 0.0783, 0.3605, 0.7006], ["C", "2a", 0.1164, 0.4337, 0.5854], ["C", "2a", 0.1357, 0.1653, 0.7657], ["C", "2a", 0.2115, 0.2821, 0.5392], ["C", "2a", 0.2244, 0, 0.7166], ["C", "2a", 0.238, 0.0363, 0.9992], ["C", "2a", 0.2507, 0.3523, 0.4329], ["C", "2a", 0.2568, 0.8257, 0.0725], ["C", "2a", 0.262, 0.0699, 0.6014], ["C", "2a", 0.3328, 0.2148, 0.0066], ["C", "2a", 0.3384, 0.2094, 0.3873], ["C", "2a", 0.3503, 0.9276, 0.5552], ["C", "2a", 0.369, 0.7953, 0.1527], ["C", "2a", 0.3882, -0.0035, 0.4483], ["C", "2a", 0.4464, 0.1822, 0.0847], ["C", "2a", 0.4645, 0.9724, 0.1588], ["H", "2a", 0.0068, 1.0268, 0.1617], ["H", "2a", 0.0241, 0.197, 0.3006], ["H", "2a", 0.1137, 0.9279, 0.2902], ["H", "2a", 0.1839, 0.6852, 0.0659], ["H", "2a", 0.2101, 0.5179, 0.3867], ["H", "2a", 0.3176, 0.3803, 0.9511], ["H", "2a", 0.3671, 0.2608, 0.3032], ["H", "2a", 0.3692, 0.5731, 0.7639], ["H", "2a", 0.3852, 0.6327, 0.2101], ["H", "2a", 0.3892, 0.7625, 0.6028], ["H", "2a", 0.457, 0.8855, 0.4127], ["H", "2a", 0.4796, 0.8203, 0.9106], ["O", "2a", 0.074, 0.6227, 0.5326], ["O", "2a", 0.2625, 0.8072, 0.7698], ["O", "2a", 0.4281, 0.4342, 0.7613], ["S", "2a", 0.0912, 0.0833, 0.9034]], "relaxed_in": "r²SCAN+rVV10", "starting_structure": "a measured one from the Crystallography Open Database"}, "values": {"sites": {"C1": {"Vzz_1e21_V_per_m2": 0.98, "asymmetry": 0.9}, "C2": {"Vzz_1e21_V_per_m2": 3.54, "asymmetry": 0.21}, "C3": {"Vzz_1e21_V_per_m2": 4.37, "asymmetry": 0.16}, "C4": {"Vzz_1e21_V_per_m2": -2.34, "asymmetry": 0.1}, "C5": {"Vzz_1e21_V_per_m2": 2.68, "asymmetry": 0.28}, "C6": {"Vzz_1e21_V_per_m2": 4.61, "asymmetry": 0.23}, "C7": {"Vzz_1e21_V_per_m2": -2.33, "asymmetry": 0.33}, "C8": {"Vzz_1e21_V_per_m2": 3.35, "asymmetry": 0.07}, "C9": {"Vzz_1e21_V_per_m2": 2.82, "asymmetry": 0.11}, "C10": {"Vzz_1e21_V_per_m2": 2.43, "asymmetry": 0.49}, "C11": {"Vzz_1e21_V_per_m2": 2.88, "asymmetry": 0.1}, "C12": {"Vzz_1e21_V_per_m2": 3.33, "asymmetry": 0.07}, "C13": {"Vzz_1e21_V_per_m2": 3.38, "asymmetry": 0.08}, "C14": {"Vzz_1e21_V_per_m2": 1.97, "asymmetry": 0.29}, "C15": {"Vzz_1e21_V_per_m2": 3.38, "asymmetry": 0.01}, "C16": {"Vzz_1e21_V_per_m2": 1.98, "asymmetry": 0.18}, "C17": {"Vzz_1e21_V_per_m2": -3.52, "asymmetry": 0.04}, "H1": {"Vzz_1e21_V_per_m2": 2.78, "asymmetry": 0.03, "isotope": "2H", "quadrupole_coupling_size_MHz": 0.192, "highest_NQR_line_MHz": 0.146}, "H2": {"Vzz_1e21_V_per_m2": 2.82, "asymmetry": 0.03, "isotope": "2H", "quadrupole_coupling_size_MHz": 0.195, "highest_NQR_line_MHz": 0.148}, "H3": {"Vzz_1e21_V_per_m2": 2.77, "asymmetry": 0.03, "isotope": "2H", "quadrupole_coupling_size_MHz": 0.191, "highest_NQR_line_MHz": 0.145}, "H4": {"Vzz_1e21_V_per_m2": 2.85, "asymmetry": 0.06, "isotope": "2H", "quadrupole_coupling_size_MHz": 0.197, "highest_NQR_line_MHz": 0.151}, "H5": {"Vzz_1e21_V_per_m2": 2.87, "asymmetry": 0.03, "isotope": "2H", "quadrupole_coupling_size_MHz": 0.198, "highest_NQR_line_MHz": 0.15}, "H6": {"Vzz_1e21_V_per_m2": 2.87, "asymmetry": 0.07, "isotope": "2H", "quadrupole_coupling_size_MHz": 0.198, "highest_NQR_line_MHz": 0.152}, "H7": {"Vzz_1e21_V_per_m2": 2.87, "asymmetry": 0.06, "isotope": "2H", "quadrupole_coupling_size_MHz": 0.198, "highest_NQR_line_MHz": 0.151}, "H8": {"Vzz_1e21_V_per_m2": 3.14, "asymmetry": 0.14, "isotope": "2H", "quadrupole_coupling_size_MHz": 0.217, "highest_NQR_line_MHz": 0.171}, "H9": {"Vzz_1e21_V_per_m2": 2.93, "asymmetry": 0.07, "isotope": "2H", "quadrupole_coupling_size_MHz": 0.203, "highest_NQR_line_MHz": 0.156}, "H10": {"Vzz_1e21_V_per_m2": 2.86, "asymmetry": 0.05, "isotope": "2H", "quadrupole_coupling_size_MHz": 0.198, "highest_NQR_line_MHz": 0.151}, "H11": {"Vzz_1e21_V_per_m2": 2.81, "asymmetry": 0.05, "isotope": "2H", "quadrupole_coupling_size_MHz": 0.194, "highest_NQR_line_MHz": 0.148}, "H12": {"Vzz_1e21_V_per_m2": 2.82, "asymmetry": 0.08, "isotope": "2H", "quadrupole_coupling_size_MHz": 0.195, "highest_NQR_line_MHz": 0.15}, "O1": {"Vzz_1e21_V_per_m2": -18.2, "asymmetry": 0.29, "Vzz_axis": "at 90° to its shortest bond (to C)", "isotope": "17O", "quadrupole_coupling_size_MHz": 11.3, "highest_NQR_line_MHz": 3.32}, "O2": {"Vzz_1e21_V_per_m2": -17.1, "asymmetry": 0.08, "Vzz_axis": "at 88° to its shortest bond (to C)", "isotope": "17O", "quadrupole_coupling_size_MHz": 10.6, "highest_NQR_line_MHz": 3.16}, "O3": {"Vzz_1e21_V_per_m2": 14.8, "asymmetry": 0.63, "Vzz_axis": "at 45° to the line to its nearest atom, an H", "isotope": "17O", "quadrupole_coupling_size_MHz": 9.13, "highest_NQR_line_MHz": 2.57}, "S": {"Vzz_1e21_V_per_m2": -23.4, "asymmetry": 0.76, "isotope": "33S", "quadrupole_coupling_size_MHz": 39.3, "highest_NQR_line_MHz": 21.4}}}, "ground_state": {"method": "r²SCAN+rVV10", "program": "dft", "energy_above_hull_meV_per_atom": 214, "magnetic_order": "none"}, "notes_on_the_results": {"notes": ["By Löwdin's projections, O1's p orbital along the axis of Vzz holds 1.85 electrons, and the two across it 1.43 each on average; O2's p orbital along the axis of Vzz holds 1.85 electrons, and the two across it 1.45 each on average; O3's p orbital along the axis of Vzz holds 1.34 electrons, and the two across it 1.76 each on average. These counts move charge from anions to cations, so they compare only between sites with like neighbours, and to about 0.03 electron. In our tests such counts followed large changes of a gradient, but not always those of about 10%.", "Where the asymmetry is near 1, Vzz's sign and axis say little.", "The remaining notes are on the crystal's structure and ground state.", "In our tests on crystals of molecules, so narrow a gap in r²SCAN+rVV10 was typically 25 to 40% narrower than HSE06's, which may itself be too narrow."]}, "run_times": {"this_property": ["r²SCAN+rVV10 single point with electric field gradients (66 atoms, 72 k-points): 41 s on 16 vCPUs (Intel Xeon).", "r²SCAN+rVV10 single point (66 atoms, 72 k-points): 68 s on 16 vCPUs (Intel Xeon).", "Together these used 29 vCPU-minutes."]}}